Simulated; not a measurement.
{"formula": "HfSnSe3", "space_group": "P2_1/m", "property": "one free layer's structure and bands, and the energy to peel it off the crystal", "method": {"name": "r²SCAN+rVV10, with HSE06 for the gap that is marked so", "program": "dft", "known_error": "In our tests its exfoliation energies lay within the wide scatter of measurements for three crystals and 35% under the one measurement for a fourth, the gaps of 11 monolayers were on average a fifth narrower than tunnelling spectra give on a substrate (which itself narrows them), and the ionisation energies of three dichalcogenides were within 0.15 eV of the usual values on a substrate, so that with the narrow gaps their affinities came out 0.4 to 0.6 eV too large, while wide-gap BN's ionisation energy was 1.5 eV too small. Those tests were all without HSE06."}, "notes": ["Here k is in the reciprocal vectors of the layer's cell.", "The layer's other figures leave out spin–orbit coupling.", "The shortest contact between the crystal's layers is Se–Se.", "The layer was relaxed with about 14 Å of vacuum between its images, keeping its symmetry, and wasn't tested for distortions or unstable vibrations. Its cell is converged to about 0.3% by its stress, with any steps made between relaxations in fixed cells.", "The space group and the ground state are the bulk crystal's, as are the sizes of the errors in the later notes, though their warnings about the method hold for the layer too."], "caution": "Some of these results are doubtful; see the notes after them.", "structure": {"free_layer": {"layer_group_in_its_standard_setting": "p2_1/m11", "cell": {"a": 3.823, "b": 7.383, "gamma": 90.0}, "columns": ["element", "x", "y", "height_Å"], "atoms": [["Hf", 0.25, 0.94, -1.767], ["Hf", 0.75, 0.06, 1.767], ["Sn", 0.75, 0.4597, -1.875], ["Sn", 0.25, 0.5403, 1.875], ["Se", 0.25, 0.6443, -3.268], ["Se", 0.75, 0.1039, -3.12], ["Se", 0.75, 0.7934, -0.155], ["Se", 0.25, 0.2066, 0.155], ["Se", 0.25, 0.8961, 3.12], ["Se", 0.75, 0.3557, 3.268]], "relaxed_in": "r²SCAN+rVV10"}, "bulk_crystal": {"cell": {"a": 7.398, "b": 3.824, "c": 9.493, "beta": 92.27}, "sites": [["Hf", "2e", 0.0688, 0.25, 0.1846], ["Sn", "2e", 0.4495, 0.25, 0.8005], ["Se", "2e", 0.0857, 0.25, 0.6723], ["Se", "2e", 0.3713, 0.25, 0.3446], ["Se", "2e", 0.7909, 0.25, 0.9845]], "relaxed_in": "r²SCAN+rVV10", "starting_structure": "a calculated one from the Alexandria database"}}, "values": {"exfoliation_energy_meV_per_Å2": 16.9, "exfoliation_energy_meV_per_atom": 48, "exfoliation_energy_from_a_better_stacking_meV_per_Å2": 17.6, "layer_band_gap_eV": 0.42, "layer_gap_is_direct": false, "layer_least_direct_gap_eV": 0.72, "layer_valence_top_at": "a point near k = (0.04, 0.5)", "layer_conduction_bottom_at": "Γ", "layer_band_gap_hse06_eV": 0.65, "layer_band_gap_with_spin_orbit_eV": 0.41, "layer_ionisation_energy_eV": 5.2, "layer_electron_affinity_eV": 4.78, "layer_magnetic_order": "none", "layer_thickness_between_outermost_nuclei_Å": 6.54, "layer_strain_when_freed_percent": {"least": -0.2, "greatest": 0.0}, "layer_spacing_in_the_crystal_Å": 9.49, "shortest_contact_between_layers_Å": 3.83}, "ground_state": {"method": "r²SCAN+rVV10", "program": "dft", "energy_above_hull_meV_per_atom": 81, "magnetic_order": "none"}, "notes_on_the_results": {"notes": ["By an estimate from runs of rigid layers, the crystal would gain 0.7 meV/Å² by sliding its layers to another stacking.", "Where the edges lie is less sure than the gap, since other valleys may come close.", "In HSE06, by the DFT code, at the same positions and without spin–orbit coupling, the layer's gap is 0.65 eV, indirect by 0.29 eV. The crystal's gap in HSE06 is 0.35 eV.", "In the DFT code's r²SCAN+rVV10, the layer's gap is 0.41 eV with spin–orbit coupling and 0.42 eV without.", "The remaining notes are on the crystal's structure and ground state.", "Another structure of this formula, one built by analogy with a form of HfSnS₃, in space group Pnma, lies 80 meV per atom below the crystal.", "In r²SCAN+rVV10, a gap as narrow as this crystal's is often half the real one, or less."]}, "run_times": {"this_property": ["r²SCAN+rVV10 single point, 8 runs (10 atoms, 160 k-points): 6 to 17 s each on 16 vCPUs, summing to 78 s.", "r²SCAN+rVV10 single point, 3 runs (10 atoms, cell with vacuum): from 12 s (40 k-points) to 30 s (20 k-points) on 4 vCPUs, summing to 58 s.", "r²SCAN+rVV10 relaxation in a fixed cell, 4 runs (10 atoms, 40 k-points, cell with vacuum): from 11 s (6 steps) to 14 s (5 steps) on 16 vCPUs, summing to 48 s.", "r²SCAN+rVV10 single point with band energies, 6 runs (10 atoms, cell with vacuum): from 6 s (36 k-points, bands at 16 k-points) to 21 s (36 k-points, bands at 80 k-points) on 16 vCPUs, summing to 88 s.", "HSE06 single point with band energies (10 atoms, 30 k-points, bands at 5 k-points): 52 s on 32 vCPUs (Intel Xeon).", "HSE06 single point with band energies, 2 runs (10 atoms, 72 k-points, bands at 5 k-points): 35 to 51 s each on 16 vCPUs (AMD EPYC).", "r²SCAN+rVV10+SOC single point with band energies (10 atoms, 20 k-points, bands at 15 k-points, cell with vacuum): 18 s on 16 vCPUs (AMD EPYC).", "Together these used 1.9 vCPU-hours."]}}